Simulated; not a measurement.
{"formula": "Nd2MoO4(SeO3)2", "space_group": "P-1", "property": "relaxed structure and formation energy", "method": {"name": "r²SCAN", "program": "our DFT code", "known_error": "On compounds of trivalent lanthanides with 4f in the core in our tests, it missed measured volumes by 1.5% and five formation enthalpies by 0.1 eV per atom on average. Its competing phases and elements may have used any of our builds. Put on one zero, their energies agreed within 0.13 meV per atom in nine of ten, but about one magnetic run in fifty ended in another state."}, "notes": ["A learned potential took the relaxation's first steps, and DFT finished it. No distortion of lower symmetry was looked for, except any that an order of spins or orbitals brings, so the crystal may be unstable against one.", "The hull is built from a list of measured and predicted phases of these elements, in the same method. Most of those were relaxed by a learned potential and then loosely by DFT, which in a few left the potential's cell as it was.", "A label such as Nd1 counts that element's sites, in the structure's order.", "Our list of phases has no other structure of this formula, so none was compared.", "Nd is calculated as trivalent, with its 4f electrons held in the core, so their moment and levels are left out. Its PAW file is pslibrary's, regenerated with an added f projector that was set by agreement with VASP.", "Holding 4f in the core leaves false steps in formation energy from one lanthanide to the next. In our tests against measurement, and relative to La₂O₃, the sesquioxides in plain r²SCAN are bound too weakly by 0.4 eV for each Pr, 0.25 for Nd and 0.1 for Sm, and too strongly by up to 0.1 for Tb to Er and 0.2 for Tm. Gd's and Lu's, with 4f in the valence, are 0.15 and 0.2 too weak on that scale. The steps are smaller in alloys. The energy above the hull mostly cancels these steps. A frozen 4f shell overstates the lanthanides' contraction. In our r²SCAN tests against measured cells, insulators' volumes were typically 2% too large with Pr or Nd and 1 to 2% too small with Dy to Tm, against 0.5% too large with Y, La or Lu.", "The gap in r²SCAN is usually too narrow, but the 4f levels that are left out, above all Pr's and Tb's, can really lie inside a wide gap, and make the real one narrower still."], "structure": {"cell": {"a": 5.38, "b": 6.916, "c": 12.628, "alpha": 85.59, "beta": 83.86, "gamma": 70.03}, "sites": [["Nd", "2i", 0.0858, 0.3858, 0.3523], ["Nd", "2i", 0.1678, 0.1969, 0.048], ["Mo", "2i", 0.3633, 0.7769, 0.4405], ["Se", "2i", 0.2615, 0.9254, 0.7765], ["Se", "2i", 0.3963, 0.6038, 0.132], ["O", "2i", 0.1202, 0.7361, 0.7794], ["O", "2i", 0.1442, 0.9931, 0.9039], ["O", "2i", 0.1454, 0.6272, 0.4694], ["O", "2i", 0.1756, 0.0228, 0.3931], ["O", "2i", 0.1835, 0.665, 0.2417], ["O", "2i", 0.1852, 0.5587, 0.0467], ["O", "2i", 0.3574, 0.3434, 0.6468], ["O", "2i", 0.4148, 0.2158, 0.2029], ["O", "2i", 0.4364, 0.832, 0.0812], ["O", "2i", 0.4786, 0.7858, 0.5649]], "relaxed_in": "r²SCAN", "before_relaxation": {"source": "a measured one from the Crystallography Open Database", "space_group": "P-1", "cell": {"a": 5.358, "b": 6.892, "c": 12.576, "alpha": 85.8, "beta": 83.97, "gamma": 70.07}, "sites": [["Nd", "2i", 0.0827, 0.3872, 0.3526], ["Nd", "2i", 0.1665, 0.1973, 0.0483], ["Mo", "2i", 0.3617, 0.779, 0.4407], ["Se", "2i", 0.2631, 0.9264, 0.7761], ["Se", "2i", 0.3966, 0.6052, 0.1329], ["O", "2i", 0.1193, 0.7361, 0.7793], ["O", "2i", 0.1452, 0.9934, 0.9042], ["O", "2i", 0.1466, 0.624, 0.4698], ["O", "2i", 0.174, 0.0241, 0.3942], ["O", "2i", 0.1823, 0.6666, 0.2426], ["O", "2i", 0.1896, 0.558, 0.0462], ["O", "2i", 0.3606, 0.3375, 0.648], ["O", "2i", 0.4129, 0.2171, 0.2043], ["O", "2i", 0.434, 0.8334, 0.0818], ["O", "2i", 0.4776, 0.788, 0.5658]]}}, "values": {"formation_energy_eV_per_atom": -2.282, "energy_above_hull_meV_per_atom": 0, "band_gap_eV": 3.58, "gap_is_direct": false, "least_direct_gap_eV": 3.61, "density_g_per_cm3": 5.32, "volume_Å3_per_atom": 14.62, "magnetic_order_without_4f_moments": "none", "dimensions_of_bonding": 3, "is_polar": false, "nearest_neighbours_Å": {"Se–O": 1.68, "Mo–O": 1.75, "Nd–O": 2.41}, "neighbours": {"Nd1 and Nd2": "8 O at 2.41 to 2.54 Å", "Mo": "4 O (1 at 1.75, 2 at 1.76 and 1 at 1.81 Å) [MoO₄ tetrahedron, angles 104 to 113°]", "Se1 and Se2": "3 O at 1.68 to 1.76 Å [SeO₃ trigonal pyramid]", "O1, O2, O6, O8 and O9": "1 Se at 1.70 to 1.76 Å and 2 Nd at 2.42 to 2.53 Å", "O3": "1 Mo at 1.81 Å and 2 Nd at 2.43 and 2.46 Å", "O4, O7 and O10": "1 Mo at 1.75 to 1.76 Å and 1 Nd at 2.41 to 2.54 Å", "O5": "1 Se at 1.68 Å and 1 Nd at 2.47 Å"}, "shortest_distances_of_other_pairs_Å": {"Nd–Mo": 3.74, "Nd–Nd": 3.82, "Mo–Mo": 3.85}, "lowest_mixture_of_other_formulas": [{"formula": "Nd2(SeO3)3", "space_group": "Pnma", "share_of_atoms": 0.622, "formation_energy_eV_per_atom": -2.003, "structure_is_from": "the Materials Project"}, {"formula": "Nd2Mo3O12", "space_group": "C2/c", "share_of_atoms": 0.378, "formation_energy_eV_per_atom": -2.709, "structure_is_from": "the Materials Project"}], "energy_above_that_mixture_meV_per_atom": -13}, "measured": ["Measured at an unlisted temperature: a = 5.358 Å, b = 6.892 Å, c = 12.576 Å, α = 85.80°, β = 83.97° and γ = 70.07° (Shen et al., Inorganic Chemistry, 2005; COD 4340407). The relaxed volume is 1.1% larger. In the measured cell, the relaxed fractional coordinates put every atom within 0.05 Å of its measured place.", "Measured: volume 14.46 Å³/atom (293 K, diffraction)."], "notes_on_the_results": {"notes": ["Through its 8 O, Nd1 shares edges with 2 Nd, and corners with 5 Mo and 3 Se. Through its 8 O, Nd2 shares edges with 4 Nd and 1 Se, and corners with 6 Se. Through its 4 O, Mo shares corners with 5 Nd. Through its 3 O, Se1 shares an edge with 1 Nd, and corners with 4 Nd. Through its 3 O, Se2 shares corners with 5 Nd.", "The formation energy is relative to double hcp Nd, bcc Mo, trigonal Se and O₂ molecules.", "The relaxed crystal is itself among the listed phases, one from the Materials Project, and the Materials Project or the COD lists a sample in its space group.", "No moments survive from a start with parallel spins.", "The band gap is indirect, from Γ to a point near k = (0.08, −0.2, 0.35). The least direct gap lies at Γ. Here k is in the reciprocal axes of the conventional cell."]}, "run_times": {"relaxation_and_ground_state": ["The learned potential PET-OMat, first guess at the structure, which DFT may not use (30 atoms): 10 s on 4 vCPUs (Intel Xeon).", "Our DFT code, r²SCAN single point, 2 runs (30 atoms): 12 s (24 k-points, spin-polarised) and 26 s (112 k-points) on 16 vCPUs (AMD EPYC).", "Our DFT code, r²SCAN relaxation (30 atoms, 24 k-points, 7 steps): 17 s on 16 vCPUs (AMD EPYC).", "Our DFT code, r²SCAN single point with band energies, 3 runs (30 atoms, 24 k-points): from 12 s (bands at 15 k-points) to 27 s (bands at 108 k-points) on 16 vCPUs (AMD EPYC), summing to 59 s.", "Together these used 31 vCPU-minutes."]}}